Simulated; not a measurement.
{"series": "CCCHCHCHCC*, on the clean faces of conductors", "what_changes": "the face", "about": "These values are gathered from the members' own records, and the series may have further members that aren't given here. A pair of members is compared in the methods that have both. The methods disagree on it if two put it in opposite orders, each by more than any stated margin, and it's otherwise too close to tell if one is within that margin. Signs are counted likewise. A percentage is null where the mean size is within the margin. Agreement between methods doesn't show that they're right.", "quantities": [{"quantity": "the energy of 7 CH4(g) → CCCHCHCHCC* + 12.5 H2(g), in eV", "methods_and_checks": ["Plane-wave PAW DFT. rev-vdW-DF2 made the structures and vibrations, from starts that learned potentials proposed, and r²SCAN+rVV10, optB88-vdW and RPBE are single points on those structures. optB88-vdW is close kin to rev-vdW-DF2, so their agreement shows little, and RPBE has no dispersion, so it binds large fragments too weakly. A star marks what is adsorbed. Each fragment is alone in its cell on a clean face, where a film that grows is crowded and rough. Energies are electronic, with no zero-point energy unless they say so. Against 9 binding energies of H, O and small molecules on Ru, Rh and Ir, derived from measurements, the mean absolute error was 0.33 eV (29% of the mean size) in rev-vdW-DF2, 0.49 (43%) in r²SCAN+rVV10, 0.33 (29%) in optB88-vdW and 0.29 (25%) in RPBE. In rev-vdW-DF2, all of them were too strong. RPBE's error is mostly that of NH₃ and two alkanes, which it binds too weakly or not at all. In rev-vdW-DF2, 7 differences between them of over 0.2 eV (0.61 on average) were 25% off, and 100% had the right sign. So rev-vdW-DF2 missed our pass mark (0.2 eV and 25%, with differences under 50% off and 85% right in sign). Trends between faces are barely tested. No measured case had a halogen, a precursor or a large ligand, or was on Mo or a compound."], "members": [{"member": "Mo(110)", "rev-vdW-DF2": 5.81, "r²SCAN+rVV10": 6.62, "optB88-vdW": 6.0, "RPBE": 8.12}, {"member": "Rh(100)", "rev-vdW-DF2": 6.74, "r²SCAN+rVV10": 7.37, "optB88-vdW": 6.97, "RPBE": 9.28}, {"member": "Ru(10-15)", "rev-vdW-DF2": 6.7, "r²SCAN+rVV10": 7.56, "optB88-vdW": 6.83, "RPBE": 8.84}], "agreement": {"margin": 0.05, "all methods but RPBE": {"on_each_member's_sign": {"agree": 3, "disagree": 0}, "on_each_pair's_order": {"agree": 2, "disagree": 1}}, "all methods": {"on_each_member's_sign": {"agree": 3, "disagree": 0}, "on_each_pair's_order": {"agree": 2, "disagree": 1}}, "r²SCAN+rVV10 against rev-vdW-DF2": {"on_each_member's_sign": {"agree": 3, "disagree": 0}, "on_each_pair's_order": {"agree": 2, "disagree": 0, "too_close_to_tell": 1}, "mean_difference": 0.767, "mean_absolute_difference_as_percent_of_the_mean_size": 11.9, "mean_absolute_difference_in_changes_between_members_as_percent_of_their_mean_size": 24.7}, "optB88-vdW against rev-vdW-DF2": {"on_each_member's_sign": {"agree": 3, "disagree": 0}, "on_each_pair's_order": {"agree": 2, "disagree": 0, "too_close_to_tell": 1}, "mean_difference": 0.183, "mean_absolute_difference_as_percent_of_the_mean_size": 2.9, "mean_absolute_difference_in_changes_between_members_as_percent_of_their_mean_size": 10.8}, "RPBE against rev-vdW-DF2": {"on_each_member's_sign": {"agree": 3, "disagree": 0}, "on_each_pair's_order": {"agree": 2, "disagree": 0, "too_close_to_tell": 1}, "mean_difference": 2.33, "mean_absolute_difference_as_percent_of_the_mean_size": 36.3, "mean_absolute_difference_in_changes_between_members_as_percent_of_their_mean_size": 43.0}}}]}